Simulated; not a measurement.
{"title": "The resistivity that dilute Mg adds to CuAl2", "method": "Plane-wave PAW DFT in our DFT code, at 570 eV with a Fermi–Dirac smearing of 0.1 eV. In a small cell of 96 sites, r²SCAN relaxed each defect from one or more shaken starts with no symmetry, and the lowest end was searched for lower electronic and magnetic states in each functional but LAK, which is run without spin, and only where r²SCAN finds no moment. A moment that gains under 0.01 eV is dropped. That form, and up to two within 0.2 eV of it, were then relaxed with their symmetry held in a large cell of 192 sites at the crystal's own lattice, which chose between them. The resistivity is that of a lone defect in the infinite metal, to all orders in the large cell's self-consistent potential (on 3×3×3 k-points), and is averaged over its equivalent sites and orientations. One at.% is one defect for each 100 of the crystal's atoms. PBEsol, RPBE and LAK take the same structure, scaled to their own volume of the crystal. It's the cold, dilute limit, with no phonons, clusters or Kondo effect, and with no spin–orbit coupling unless that is named.", "our tests": "In our r²SCAN tests on about ten symmetric defects in six good metals, a denser mesh or a smearing of 0.04 eV changed the resistivity by at most 2%, and a cell of half the size by at most 4% (or 5% for one very weak scatterer). On 28 impurities' places, about twice as many fresh starts of the same kinds found nothing lower by more than about 0.01 eV, but other kinds of start often did. The functionals' spread is no bound on the error. Where H, B, C, N, O, F, P, S, Cl or Ar stands for a host atom, it was also searched from farther off that site. That found a lower form or pair at about one site in five, as their records say. Other guests had that search only in a few roomy hosts. About 600 of the searched sites also had a wider search in VASP, which led to a still lower form or pair at about 4% of them, so some of the rest probably have one too.", "lab check": "This method passed its lab check on elemental metals. The main method differed from the measured residual resistivities of 67 solutes and vacancies, in 12 elemental metals, by 30% on average, where our limit for passing is 35%. The 6 vacancies were off by a factor of 1.6 on average (5 too high), and the 12 solutes in cobalt by a factor of 1.6 on average (11 too low). The worst was a magnetic solute, too low by a factor of 4.9 in r²SCAN, but within a quarter in three other functionals. The main method differed from 6 less certain values, among them Ru's only two, by a factor of 2.3 on average. We found no measurement for Rh, Ir or a compound.", "host": {"formula": "CuAl2", "structure": "θ phase", "space group": "I4/mcm (140)", "a, b and c in r²SCAN, Å": [6.001, 6.001, 4.8]}, "defects": [{"defect": "Mg on the Cu site", "the added resistivity in the dilute limit, in µΩ·cm per at.%, as a mean over directions": {"r²SCAN": 2.12, "PBEsol": 1.9, "RPBE": 1.72, "LAK": 2.12}, "the methods' range, as % of their mean": 20, "that resistivity along each axis, in r²SCAN": {"a": 2.22, "c": 1.92}, "that resistivity from the small cell, in r²SCAN": {"relaxed": 2.03, "with the host's atoms left on their sites": 1.43}, "the relaxed defect, in r²SCAN": {"nearest atoms' distances from it, Å (and those of their sites in the perfect crystal)": ["2 Cu at 2.41 (2.40)", "8 Al at 2.71 (2.56)"], "largest move of a host atom, Å": 0.16, "swelling of the crystal at a fixed number of sites, Å³, from the stress": 13.1, "Bader charge, e": 1.51, "host atoms' median Bader charges, e": {"Cu": -2.11, "Al": 1.06}}, "search": {"starts": 1}, "doubts": ["Some of these results are doubtful; see the notes after them."], "notes_on_the_results": {"doubts": ["In r²SCAN it lies 0.8 eV above two separate defects, Mg on the Al site and Al on the Cu site, so it's probably only metastable against parting into those."]}}, {"defect": "Mg on the Al site", "the added resistivity in the dilute limit, in µΩ·cm per at.%, as a mean over directions": {"r²SCAN": 2.46, "PBEsol": 2.27, "RPBE": 2.23, "LAK": 2.56}, "the methods' range, as % of their mean": 14, "that resistivity along each axis, in r²SCAN": {"a": 2.54, "c": 2.32}, "that resistivity from the small cell, in r²SCAN": {"relaxed": 2.42, "with the host's atoms left on their sites": 1.49}, "the relaxed defect, in r²SCAN": {"nearest atoms' distances from it, Å (and those of their sites in the perfect crystal)": ["4 Cu at 2.63 (2.58)", "1 Al at 2.85 (2.63)", "2 Al at 2.92 (2.89)", "4 Al at 3.04 (3.04)", "2 Al at 3.16 (3.16)", "2 Al at 3.24 (3.26)"], "largest move of a host atom, Å": 0.22, "distance from the site's middle, Å": 0.07, "swelling of the crystal at a fixed number of sites, Å³, from the stress": 4.3, "Bader charge, e": 1.58, "host atoms' median Bader charges, e": {"Cu": -2.12, "Al": 1.06}}, "search": {"starts": 1}}], "where it sits": {"about": "Each place's energy over the lowest one's, in eV, with any host atom that it replaces returned to the crystal. Vibrations are left out, and this doesn't say how much dissolves. The energies depend on the host's chemical potentials, and are given at the two outer bounds, where one of its own point defects costs nothing. A compound that forms a second phase first can stop an eV or more short of either. A functional is left out if those defects lack it, or if in it they would form by themselves. A place that is lowest at both bounds is lowest at any composition, and otherwise these don't settle it.", "at the bound that is rich in Cu": {"on the Cu site": {"r²SCAN": 2.1, "PBEsol": 1.99, "RPBE": 1.8}, "on the Al site": {"r²SCAN": 0.0, "PBEsol": 0.0, "RPBE": 0.0}}, "at the bound that is rich in Al": {"on the Cu site": {"r²SCAN": 0.77, "PBEsol": 0.65, "RPBE": 0.67}, "on the Al site": {"r²SCAN": 0.0, "PBEsol": 0.0, "RPBE": 0.0}}, "halfway between those": {"on the Cu site": {"r²SCAN": 1.44, "PBEsol": 1.32, "RPBE": 1.24}, "on the Al site": {"r²SCAN": 0.0, "PBEsol": 0.0, "RPBE": 0.0}}}, "series": ["The resistivity of Mg in place of an atom in conductors for wiring", "The resistivity of foreign atoms on the Cu site of CuAl2", "The resistivity of foreign atoms on the Al site of CuAl2"], "structures, in r²SCAN": {"crystal": {"primitive vectors, Å": [[0.0, 0.0, -4.8004], [3.0007, -3.0007, -2.4002], [-3.0007, -3.0007, 2.4002]], "atoms, Å": ["Cu 0 0 -1.2001", "Cu 0 0 -3.6003", "Al 0.9557 -2.045 -2.4002", "Al -0.9557 -3.9564 -2.4002", "Al -0.9557 -2.045 0", "Al 0.9557 -3.9564 -4.8004"], "supercell, in primitive vectors": [[4, -2, 2], [2, -2, -2], [0, 2, -2]]}, "Mg on the Cu site": {"place in the crystal, Å": [0.0, 0.0, -1.2], "nearest atoms, from there": ["Mg 0 0 0", "Cu 0 0 -2.411", "Cu 0 0 2.411", "Al 0.999 -2.165 -1.291", "Al -0.999 -2.165 1.291", "Al 0.999 2.165 1.291", "Al 2.165 -0.999 1.291", "Al 2.165 0.999 -1.291", "Al -0.999 2.165 -1.291", "Al -2.165 0.999 1.291", "Al -2.165 -0.999 -1.291", "Al -0.951 -2.056 -3.614", "Al -2.056 0.951 -3.614", "Al -0.951 2.056 3.614", "Al -2.056 -0.951 3.614", "Al 2.056 0.951 3.614", "Al 0.951 -2.056 3.614", "Al 2.056 -0.951 -3.614", "Al 0.951 2.056 -3.614"]}, "Mg on the Al site": {"place in the crystal, Å": [0.956, -2.045, -2.4], "nearest atoms, from there": ["Mg -0.051 -0.051 0", "Cu -0.978 2.088 1.212", "Cu -0.978 2.088 -1.212", "Cu 2.088 -0.978 -1.212", "Cu 2.088 -0.978 1.212", "Al 1.105 1.105 2.426", "Al 1.105 1.105 -2.426", "Al -2.069 -2.069 0", "Al -1.914 0.007 2.407", "Al 0.007 -1.914 -2.407", "Al -1.914 0.007 -2.407", "Al 0.007 -1.914 2.407", "Al 2.993 1.07 0", "Al 1.07 2.993 0", "Al 1.097 -2.999 0", "Al -2.999 1.097 0", "Cu -0.956 2.052 -3.606", "Cu 2.052 -0.956 -3.606", "Cu -0.956 2.052 3.606", "Cu 2.052 -0.956 3.606", "Cu -0.956 -3.974 1.204", "Cu -0.956 -3.974 -1.204", "Cu -3.974 -0.956 1.204", "Cu -3.974 -0.956 -1.204", "Al 4.111 -1.922 0", "Al -1.922 4.111 0"]}}, "run_times": ["r²SCAN relaxation of the perfect crystal in our DFT code (6 atoms): 16 s on 8 vCPUs (AMD EPYC).", "r²SCAN relaxations from several starts, without symmetry, in our DFT code, 2 runs (96 atoms): 421 to 450 s each on 16 vCPUs (AMD EPYC).", "r²SCAN search for lower electronic states in our DFT code, 2 runs (96 atoms): 452 to 514 s each on 16 vCPUs (AMD EPYC).", "PBEsol stresses of the perfect crystal, for its volume, in our DFT code (6 atoms): 25 s on 8 vCPUs (AMD EPYC).", "PBEsol search for lower electronic states in our DFT code, 2 runs (96 atoms): 125 to 174 s each on 16 vCPUs (AMD EPYC).", "RPBE stresses of the perfect crystal, for its volume, in our DFT code (6 atoms): 25 s on 8 vCPUs (AMD EPYC).", "RPBE search for lower electronic states in our DFT code, 2 runs (96 atoms): 159 to 181 s each on 16 vCPUs (AMD EPYC).", "r²SCAN relaxation in our DFT code, 2 runs (192 atoms): 109 to 116 s each on 16 vCPUs (AMD EPYC).", "r²SCAN residual resistivity in our DFT code, 6 runs (96 to 192 atoms): 86 to 380 s each on 16 vCPUs (AMD EPYC).", "PBEsol residual resistivity in our DFT code, 2 runs (192 atoms): 158 to 188 s each on 16 vCPUs (AMD EPYC).", "RPBE residual resistivity in our DFT code, 2 runs (192 atoms): 161 to 164 s each on 16 vCPUs (AMD EPYC).", "LAK stresses of the perfect crystal, for its volume, in our DFT code (6 atoms): 29 s on 8 vCPUs (AMD EPYC).", "LAK residual resistivity in our DFT code, 2 runs (192 atoms): 199 to 207 s each on 16 vCPUs (AMD EPYC).", "r²SCAN single point on the perfect supercell in our DFT code, 2 runs (96 to 192 atoms): 13 to 20 s each on 16 vCPUs (AMD EPYC).", "PBEsol single point on the perfect supercell in our DFT code (192 atoms): 22 s on 16 vCPUs (AMD EPYC).", "RPBE single point on the perfect supercell in our DFT code (192 atoms): 16 s on 16 vCPUs (AMD EPYC).", "r²SCAN stresses of the perfect crystal, for its volume, in our DFT code (6 atoms): 40 s on 8 vCPUs (AMD EPYC)."]}